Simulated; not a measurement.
{"formula": "CuScS2", "space_group": "P3m1", "property": "Bader charges", "method": {"name": "r²SCAN, with Bader's analysis of the density", "program": "our DFT code", "known_error": "In our tests on over 100 crystals, our DFT code's and VASP's mean charges of an element differed by 0.01 e in the median, and by about 0.3 e at most, in perchlorates, where our DFT code's match a calculation with all the electrons."}, "notes": ["A Bader charge is not an oxidation state: in a salt it's usually smaller, and in an alloy it also counts how the atoms share the space.", "Our own script averages the atoms' charges, and gives any maximum of the density on a bond between two like atoms of a non-metal or metalloid to those atoms.", "The remaining notes are on the crystal's structure and ground state.", "r²SCAN puts Cu's and Ag's filled d levels too high, so such a compound's gap is typically 0.6 to 1.1 eV too narrow, and can close."], "structure": {"cell": {"a": 3.734, "c": 5.998}, "sites": [["Cu", "1a", 0, 0, 0], ["Sc", "1b", "1/3", "2/3", 0.3988], ["S", "1a", 0, 0, 0.6232], ["S", "1c", "2/3", "1/3", 0.1401]], "relaxed_in": "r²SCAN", "starting_structure": "a measured one from the Crystallography Open Database"}, "values": {"mean_charges_e": {"Cu": 0.55, "Sc": 1.84, "S": -1.19}, "mean_basin_volumes_Å3": {"Cu": 13.2, "Sc": 10.1, "S": 24.6}}, "ground_state": {"method": "r²SCAN", "program": "our DFT code", "energy_above_hull_meV_per_atom": 0, "magnetic_order": "none"}, "run_times": {"this_property": ["Our DFT code, r²SCAN single point with Bader charges (4 atoms, 700 k-points): 9 s on 4 vCPUs (Intel Xeon)."]}}